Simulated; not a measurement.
{"formula": "Rb3K3CrCl8", "space_group": "C2/m", "property": "band gap", "method": {"name": "HSE06, without phonons or spin–orbit coupling", "program": "dft", "known_error": "In our tests on 44 magnetic insulators of 3d metals, HSE06 missed the measured gap, mostly an edge of absorption, by 0.7 eV on average, and was usually too wide."}, "notes": ["The least direct gap is taken within one spin.", "HSE06's band edges were sought on its k-mesh, at points where the ground state's bands lie at or near their edges, and where its own levels pointed to a narrower gap. So a place that symmetry doesn't fix is usually taken from those bands, and is only rough.", "Excitations within a partly filled d shell can absorb light far below this gap.", "Coordinates of k are in the reciprocal axes of the conventional cell.", "The remaining notes are on the crystal's structure and ground state.", "r²SCAN+U+rVV10 can choose the wrong magnetic order, or give one to a crystal that really has none.", "With a U, an order of the d orbitals can distort a crystal far more than it really does."], "caution": "The crystal's structure or ground state is in some doubt; see the notes after the results.", "structure": {"cell": {"a": 15.252, "b": 8.757, "c": 8.994, "beta": 124.4}, "sites": [["Rb", "2a", 0, 0, 0], ["Rb", "4e", 0.25, 0.25, 0], ["K", "2d", 0, 0.5, 0.5], ["K", "4f", 0.25, 0.25, 0.5], ["Cr", "2c", 0, 0, 0.5], ["Cl", "4i", 0.2318, 0, 0.7227], ["Cl", "4i", 0.2553, 0, 0.2649], ["Cl", "8j", 0.0034, 0.1984, 0.3117]], "relaxed_in": "r²SCAN+U+rVV10 (U = 1 eV on Cr)", "starting_structure": "a calculated one from the Alexandria database"}, "values": {"band_gap_eV": 3.4, "gap_type": "indirect, but nearly direct", "valence_top_at": "Γ", "conduction_bottom_at": "zone-boundary point k = (0.5, 0.5, −0.5)", "least_direct_gap_eV": 3.42, "least_direct_gap_at": "near k = (0.01, 0.48, −0.49)", "sizes_of_the_largest_moments_within_atomic_spheres_μB": {"Cr": 3.51}}, "ground_state": {"method": "r²SCAN+U+rVV10", "program": "dft", "energy_above_hull_meV_per_atom": 45, "band_gap_eV": 1.72, "magnetic_order": "ferromagnetic", "kind_of_order_is_decided_in_this_method": false}, "notes_on_the_results": {"notes": ["Both edges belong to the majority spin.", "The remaining notes are on the crystal's structure and ground state.", "The crystal's relaxation began in space group R-3m with 15 atoms in the primitive cell, and didn't keep that symmetry.", "The magnetic order is undecided, since the lowest states are too close to rank with confidence. The spins lie 8.8 Å or more apart and hardly couple, so they would be paramagnetic at all but the lowest temperatures."]}, "run_times": {"this_property": ["HSE06 single point with band energies (15 atoms, 16 k-points, bands at 4 k-points, spin-polarised): 53 s on 16 vCPUs (Intel Xeon)."]}}